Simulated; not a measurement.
{"formula": "HfGeVO6", "space_group": "P4_2nm", "property": "refractive index and optical absorption", "method": {"name": "r²SCAN+U by independent particles, moved to HSE06's gap, without excitons, local fields, phonons or spin–orbit coupling", "program": "dft", "known_error": "We have no test on magnets, and in our tests on 54 other crystals with direct gaps over 1.2 eV, it missed the refractive index measured below the gap by 3% on average."}, "notes": ["In a magnet one shift for all transitions is crude, and those within an ion's own shell, which colour many such crystals, are missing.", "The onsets share the error of HSE06's gap. In our tests on seven magnetic oxides of Ti or V, HSE06's gap was 0.9 to 2.2 eV wider than the measured one.", "The remaining notes are on the crystal's structure and ground state.", "r²SCAN+U can choose the wrong magnetic order, or give one to a crystal that really has none.", "A U can give moments to a compound with one d electron that really has none, as it does the metal SrVO₃, and VO₂, whose ions really pair."], "values": {"refractive_index_at_long_wavelengths": 2.19, "electronic_permittivity": 4.78, "refractive_index_at_589_nm": 2.26, "refractive_index_at_589_nm_by_polarisation": {"across c": 2.24, "along c": 2.3}, "birefringence_at_long_wavelengths": 0.069, "birefringence_at_589_nm": 0.066, "abbe_number": 21, "onset_of_direct_absorption_at_1_per_μm_eV": 3.3, "onset_above_band_gap_eV": 0.12, "onset_of_direct_absorption_at_10_per_μm_eV": 4.19, "direct_absorption_at_589_nm_per_μm": 0, "efficiency_of_an_ideal_solar_cell_0.5_μm_thick_by_direct_absorption_percent": 1.8}, "structure": {"cell": {"a": 4.573, "c": 9.066}, "sites": [["Hf", "2a", 0, 0, 0], ["Ge", "2a", 0, 0, 0.3372], ["V", "2a", 0, 0, 0.6683], ["O", "4c", 0.1827, 0.1827, 0.501], ["O", "4c", 0.2044, 0.2044, 0.1824], ["O", "4c", 0.2083, 0.2083, 0.8316]], "relaxed_in": "r²SCAN+U (U = 1 eV on V)", "starting_structure": "a calculated one from the Alexandria database"}, "ground_state": {"method": "r²SCAN+U", "program": "dft", "energy_above_hull_meV_per_atom": 75, "magnetic_order": "antiferromagnetic"}, "notes_on_the_results": {"notes": ["Every transition is moved up by 1.58 eV, which makes the least direct gap 3.26 eV, as in HSE06. The band gap in HSE06 is 3.18 eV, and without phonons nothing is absorbed between the two.", "The transition across r²SCAN+U's least direct gap, at R, is weak: its Kane energy 2|p|²/m is 0.02 eV, as a mean over polarisations (0.02 across c and 0.00 along c). The first transition at that point whose mean Kane energy is 1 eV or more lies 1.59 eV higher.", "Some polarisation reaches 1 per μm at 3.28 eV, and at 3.89 eV all of them do, a spread of 0.60 eV. By axis, it is first reached at 3.28 eV across c and 3.82 eV along c. In between, the strongest absorption falls back to 0.75 per μm, at 3.80 eV.", "Up to 10 eV, the mean ε₂, smoothed by 0.1 eV, has peaks of 4.7 at 4.9 eV and 6.3 at 8.9 eV.", "Sunlight (AM1.5G) offers 1.1 mA/cm² above the band gap of 3.18 eV, of which a film 500 nm thick on a mirror, with no reflection at its front, absorbs 0.7 by direct transitions. With only the radiative loss of a perfect absorber with that gap, a film's efficiency would be 1.8%."]}, "run_times": {"this_property": ["HSE06 single point with band energies (18 atoms, 75 k-points, bands at 7 k-points, spin-polarised): 77 s on 16 vCPUs (AMD EPYC).", "r²SCAN+U single point with independent-particle optics (18 atoms, 192 k-points, 48-point k-mesh for the optics, 155 bands, k·p interpolation between the k-points, spin-polarised): 67 s on 16 vCPUs (AMD EPYC).", "r²SCAN+U single point with independent-particle optics (18 atoms, 192 k-points, 1 k-point for the optics, 45 empty bands, spin-polarised): 41 s on 16 vCPUs (AMD EPYC).", "Together these used 49 vCPU-minutes."]}}